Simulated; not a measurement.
{"formula": "MgSc8S4", "space_group": "I4/m", "property": "plasma frequency and Fermi velocity", "method": {"name": "r²SCAN", "program": "The DFT code and BoltzTraP2 26.3.1", "known_error": "In our tests on 28 metals, its plasma frequencies missed the measured ones by 13% in the median and were mostly too high, most of all in the magnets Fe and FeSn, at 1.7 and 2.6 times the measured."}, "notes": ["BoltzTraP2 interpolated the bands from 294 irreducible k-points. The sums over the Fermi surface are at 300 K, without spin–orbit coupling. The plasma frequency is Drude's, unscreened. All electrons are taken to have one mean free path λ, which isn't calculated. Correlations that make electrons heavier are left out."], "values": {"plasma_frequency_eV": 2.06, "rms_fermi_velocity_1e5_m_per_s": 2.29, "resistivity_times_mean_free_path_1e-16_ohm_m2": 29.0, "lowest_plasma_frequency_eV": 1.91, "highest_plasma_frequency_eV": 2.33, "resistivity_times_mean_free_path_along_best_axis_1e-16_ohm_m2": 23.4, "resistivity_times_mean_free_path_along_worst_axis_1e-16_ohm_m2": 32.9}, "structure": {"cell": {"a": 12.273, "c": 3.626}, "sites": [["Mg", "2a", 0, 0, 0], ["Sc", "8h", 0.0445, 0.3442, 0], ["Sc", "8h", 0.3297, 0.3667, 0], ["S", "8h", 0.1558, 0.6857, 0]], "relaxed_in": "r²SCAN", "starting_structure": "a calculated one from the Alexandria database"}, "ground_state": {"method": "r²SCAN", "program": "dft", "energy_above_hull_meV_per_atom": 59, "magnetic_order": "none"}, "notes_on_the_results": {"notes": ["The plasma frequency is 1.91 eV in the ab plane and 2.33 along c, with a root mean square of 2.06. On their own k-mesh, these sums have 0.65 states per eV and atom at the Fermi level.", "The resistivity times λ is 32.9 × 10⁻¹⁶ Ω m² in the ab plane and 23.4 along c, with a harmonic mean of 29.0."]}, "run_times": {"this_property": ["r²SCAN single point with band energies, 5 runs (13 atoms, 192 k-points): from 9 s (bands at 53 k-points) to 19 s (bands at 320 k-points) on 16 vCPUs (AMD EPYC), summing to 77 s.", "BoltzTraP2, band interpolation and Boltzmann transport, 3 runs (13 atoms, 9 bands): from 3 s (53 irreducible k-points) to 3 s (294 irreducible k-points) on 4 vCPUs (AMD EPYC), summing to 9 s.", "Together these used 21 vCPU-minutes."]}}